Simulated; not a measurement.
{"material": "Fe(110) on Y₂SiO₅(−111) (X2 oxyorthosilicate structure)", "family": "metal films on oxides and halides", "design": {"metal": "Fe(110)", "substrate": "Y2SiO5(-111)"}, "interface": "Fe(110) on Y₂SiO₅(−111) (X2 oxyorthosilicate structure)", "metal_structure": "bcc", "model": "A clean film on a clean face, at 0 K. It is strained to a common cell with at least six of its atoms to a layer, and never to a smaller one or a multiple of that, even where the two lattices match, so it usually meets the face at many different sites. The work of adhesion is the work to part them, or twice the metal's surface energy if that is less. The contact angle follows from it by the Young–Dupré equation.", "method": "r²SCAN+rVV10 with PAW at 450 eV, in the DFT code. The learned potential PET-MAD searched for the face's reconstruction and the film's placing, and DFT relaxed the lowest that it found, with the ceramic's lower half held and the film's outer layers rigid. There is no dipole correction. Each material's crystal and surface energy, and an insulator's band edges, were calculated once beforehand, and aren't among this design's timed runs.", "check_against_measurements": {"summary": "The work of adhesion was compared with published wetting, mostly read at second hand (Harding 1970, Ogino 1973, Li 1992, Gladkikh 2015, and others). Nearly all is of liquid drops, whose works were divided by 0.78, the median ratio of the liquids' measured tensions to the calculated surface energies. On 46 pairs, changes were 0.73 J/m² off, against 0.84 for predicting none, but changes of substrate alone were no better than predicting none, and Fe, Co and Ni on silica came out about 1 J/m² too low. So the least change is supported only for a change of metal. A single contact angle, fitted to all pairs, does better, at 0.60. Pairs that reacted in the laboratory were left out, though some are allowed here, such as Ti on MgO. The angle was not scored, and the height and the barrier are unchecked. Three pairs that were found later, on Y₂O₃ and BaTiO₃, were missed by 0.4 to 0.6 J/m², and leave those figures nearly as they are. Only 16 of the listed crystals were compared, so the rest are unchecked, as are films of Sb, Bi and compounds.", "properties": {"work of adhesion": {"bar": "missed, with an error in a change of 0.73 J/m² where at most 0.45 was allowed, and 73% of signs right where 80% were needed", "least_change_taken_as_resolved": "0.8 J/m²"}}, "failed": {"a work of adhesion's change between two substrates": "an error in a change of 0.68 J/m², against a bar of 0.45 and 0.60 for predicting no change"}}, "known_limit": "The work to part is the strained film's, while the metal's surface energy is the unstrained one. The contact angle, the cap on the work of adhesion and any interface energy therefore mix the two, and may be biased where the strain changes the film's area by over 5%, as it does in this cell. The size of that bias wasn't calculated.", "warnings": ["To fit the cell, the film is strained by over 7% in one direction, far more than a thick film would hold. The work to part is that strained film's, while the metal's surface energy, which sets the contact angle and caps the work of adhesion, is the unstrained one.", "PET-MAD has no spin and distorts iron films, so this placing is little better than random. A defect left in the film can lower the work by about 0.25 J/m².", "The pair was screened for reactions by a potential with no spin, which can miss this metal's."], "work_of_adhesion_J_per_m2": 1.39, "work_to_part_J_per_m2": 1.39, "work_to_part_before_sides_relax_J_per_m2": 2.03, "work_to_part_by_PET_MAD_J_per_m2": 1.73, "given_back_as_sides_relax_J_per_m2": {"film": 0.18, "ceramic": 0.47}, "contact_angle_degrees": 121, "metal_surface_energy_J_per_m2": 2.84, "ceramic_surface_energy_mean_of_both_faces_J_per_m2": 1.4, "first_layer_above_highest_ceramic_atom_angstrom": 1.7, "first_layer_to_nearest_ceramic_atom": {"Fe–O": {"least_angstrom": 1.98, "mean_angstrom": 2.83, "film_atoms": 14, "film_atoms_near_the_least": 6, "near_means_within_angstrom": 0.35}, "Fe–Y": {"least_angstrom": 2.71, "mean_angstrom": 3.44, "film_atoms": 14, "film_atoms_near_the_least": 3, "near_means_within_angstrom": 0.35}, "Fe–Si": {"least_angstrom": 3.13, "mean_angstrom": 4.21, "film_atoms": 14, "film_atoms_near_the_least": 4, "near_means_within_angstrom": 0.35}}, "in_the_top_angstrom_of_a_cell_of_the_bare_face": "4 O and 2 Y", "area_angstrom2": 75.7, "film_principal_strains": [0.0301, -0.0887], "angle_as_laid_between_film_shortest_in_plane_bond_and_face_shortest_repeat_degrees": 16.8, "k_mesh": [3, 3, 1], "electron_barrier_with_HSE06_edges_eV": 2.72, "ceramic_HSE06_gap_on_its_mesh_eV": 6.59, "barrier_range_over_the_middle_atoms_eV": 0.79, "barrier_definition": "The bulk's HSE06 conduction edge, lined up on the electrostatic potential at the slab's middle atoms, less the slab's r²SCAN+rVV10 Fermi level. The range is the span of those atoms' line-ups. That span is between single sites of a thin, relaxed slab, and isn't the mean's error. In 173 test designs the innermost atoms alone moved the mean by at most about 0.25 eV.", "bulk_HSE06_and_r2SCAN_edges_seconds_on_16_CPUs": 223, "crystals": ["Y₂SiO₅ is indexed in C2/c, with a = 14.403 Å, b = 6.693 Å, c = 10.373 Å, β = 122.2°, as DFT relaxed it. It started from the Crystallography Open Database's entry 1542007, which PET-MAD relaxed first."], "structure_relaxed_by_PET_MAD": {"cell_angstrom": [[0.085, 7.94, 0.0], [-9.538, 0.0, 0.0], [0.0, 0.0, 29.027]], "elements": ["O", "O", "Y", "O", "O", "Y", "O", "Si", "O", "Y", "Y", "O", "O", "O", "Si", "O", "O", "Si", "O", "O", "O", "Y", "Y", "O", "Si", "O", "Y", "O", "O", "Y", "O", "O", "O", "O", "Y", "O", "O", "Y", "O", "Si", "O", "Y", "Y", "O", "O", "O", "Si", "O", "O", "Si", "O", "O", "O", "Y", "Y", "O", "Si", "O", "Y", "O", "O", "Y", "O", "O", "Fe", "Fe", "Fe", "Fe", "Fe", "Fe", "Fe", "Fe", "Fe", "Fe", "Fe", "Fe", "Fe", "Fe", "Fe", "Fe", "Fe", "Fe", "Fe", "Fe", "Fe", "Fe", "Fe", "Fe", "Fe", "Fe", "Fe", "Fe", "Fe", "Fe", "Fe", "Fe", "Fe", "Fe", "Fe", "Fe", "Fe", "Fe", "Fe", "Fe", "Fe", "Fe", "Fe", "Fe", "Fe", "Fe", "Fe", "Fe", "Fe", "Fe", "Fe", "Fe", "Fe", "Fe", "Fe", "Fe"], "positions_angstrom": [[-7.999, 5.93, 5.5], [-3.49, 0.671, 5.676], [-0.515, 5.414, 5.823], [-5.55, 6.91, 6.27], [-6.074, 1.439, 6.547], [-7.879, 0.114, 6.346], [-2.186, 4.026, 6.318], [-4.835, 0.364, 6.511], [-0.557, 7.296, 6.732], [-6.557, 5.156, 7.059], [-1.949, 1.122, 7.151], [-9.173, 1.95, 7.126], [-9.205, 4.611, 7.642], [-4.619, 4.204, 7.642], [-2.986, 4.218, 7.715], [-4.214, 0.438, 8.06], [-7.638, 6.921, 8.176], [-8.74, 3.122, 8.179], [-7.147, 3.366, 8.405], [-2.71, 2.829, 8.592], [-2.463, 5.534, 8.537], [-0.366, 6.321, 9.042], [-5.153, 2.339, 9.008], [-1.608, 0.215, 9.237], [-7.025, 7.272, 9.664], [-9.395, 2.911, 9.652], [-3.55, 7.168, 9.814], [-5.685, 6.387, 9.869], [-6.86, 0.904, 9.85], [-1.734, 2.018, 10.497], [-8.217, 6.623, 10.564], [-3.86, 1.212, 10.728], [-5.644, 3.33, 11.013], [-1.282, 5.806, 11.102], [-7.765, 2.45, 11.171], [-2.634, 3.594, 11.867], [-3.827, 6.002, 11.809], [-5.968, 5.294, 11.869], [-0.058, 1.306, 11.931], [-2.46, 5.181, 12.052], [-7.929, 4.275, 12.376], [-4.325, 2.197, 12.668], [-9.149, 6.084, 12.634], [-7.087, 6.981, 13.526], [-6.729, 1.7, 13.11], [-2.346, 1.096, 13.219], [-0.738, 1.248, 13.403], [-1.904, 5.555, 13.554], [-5.499, 4.228, 13.787], [-6.458, 0.398, 14.09], [-4.84, 0.324, 14.122], [-0.321, 7.759, 14.117], [-0.199, 2.476, 14.309], [-7.589, 3.33, 14.588], [-2.794, 7.366, 14.779], [-8.919, 5.057, 14.7], [-4.58, 4.19, 15.135], [-7.222, 0.876, 15.487], [-1.396, 4.113, 15.266], [-3.392, 3.178, 14.755], [-3.985, 5.613, 15.647], [-8.604, 6.926, 15.729], [-5.7, 3.596, 16.199], [-1.285, 6.22, 16.278], [-2.084, 7.221, 17.654], [-2.17, 9.402, 17.86], [-4.223, 8.383, 17.984], [-6.185, 7.103, 18.004], [-2.858, 11.77, 18.017], [-5.09, 10.698, 17.927], [-7.087, 9.001, 17.57], [-9.399, 8.498, 18.063], [-4.093, 13.961, 17.575], [-6.262, 12.796, 17.596], [-8.256, 11.853, 17.756], [-0.559, 10.822, 17.953], [-8.235, 14.176, 18.228], [-0.816, 13.176, 17.955], [-0.515, 6.929, 19.614], [-0.947, 9.509, 19.794], [-2.752, 8.091, 19.772], [-4.787, 6.989, 19.749], [-1.454, 11.772, 19.785], [-3.552, 10.308, 19.622], [-5.713, 9.242, 19.662], [-7.785, 7.876, 19.694], [-2.629, 13.704, 19.404], [-4.596, 12.473, 19.436], [-6.698, 11.402, 19.427], [-8.354, 10.011, 19.512], [-6.71, 13.699, 19.792], [-8.899, 12.658, 19.798], [-1.556, 7.513, 21.508], [-2.213, 9.781, 21.508], [-4.269, 8.647, 21.508], [-6.325, 7.513, 21.508], [-2.87, 12.05, 21.508], [-4.926, 10.916, 21.508], [-6.982, 9.781, 21.508], [-9.038, 8.647, 21.508], [-3.527, 14.319, 21.508], [-5.583, 13.184, 21.508], [-7.639, 12.05, 21.508], [-0.157, 10.916, 21.508], [-8.296, 14.319, 21.508], [-0.814, 13.184, 21.508], [-0.2, 6.946, 23.527], [-0.857, 9.214, 23.527], [-2.913, 8.08, 23.527], [-4.968, 6.946, 23.527], [-1.514, 11.483, 23.527], [-3.57, 10.348, 23.527], [-5.626, 9.214, 23.527], [-7.681, 8.08, 23.527], [-2.171, 13.752, 23.527], [-4.227, 12.617, 23.527], [-6.282, 11.483, 23.527], [-8.338, 10.348, 23.527], [-6.94, 13.752, 23.527], [-8.995, 12.617, 23.527]]}, "structure_relaxed_by_DFT": {"cell_angstrom": [[0.085, 7.94, 0.0], [-9.538, 0.0, 0.0], [0.0, 0.0, 29.027]], "elements": ["O", "O", "Y", "O", "O", "Y", "O", "Si", "O", "Y", "Y", "O", "O", "O", "Si", "O", "O", "Si", "O", "O", "O", "Y", "Y", "O", "Si", "O", "Y", "O", "O", "Y", "O", "O", "O", "O", "Y", "O", "O", "Y", "O", "Si", "O", "Y", "Y", "O", "O", "O", "Si", "O", "O", "Si", "O", "O", "O", "Y", "Y", "O", "Si", "O", "Y", "O", "O", "Y", "O", "O", "Fe", "Fe", "Fe", "Fe", "Fe", "Fe", "Fe", "Fe", "Fe", "Fe", "Fe", "Fe", "Fe", "Fe", "Fe", "Fe", "Fe", "Fe", "Fe", "Fe", "Fe", "Fe", "Fe", "Fe", "Fe", "Fe", "Fe", "Fe", "Fe", "Fe", "Fe", "Fe", "Fe", "Fe", "Fe", "Fe", "Fe", "Fe", "Fe", "Fe", "Fe", "Fe", "Fe", "Fe", "Fe", "Fe", "Fe", "Fe", "Fe", "Fe", "Fe", "Fe", "Fe", "Fe", "Fe", "Fe"], "positions_angstrom": [[-7.999, 5.93, 5.5], [-3.49, 0.671, 5.676], [-0.515, 5.414, 5.823], [-5.55, 6.91, 6.27], [-6.074, 1.439, 6.547], [-7.879, 0.114, 6.346], [-2.186, 4.026, 6.318], [-4.835, 0.364, 6.511], [-0.557, 7.296, 6.732], [-6.557, 5.156, 7.059], [-1.949, 1.122, 7.151], [-9.173, 1.95, 7.126], [-9.205, 4.611, 7.642], [-4.619, 4.204, 7.642], [-2.986, 4.218, 7.715], [-4.214, 0.438, 8.06], [-7.638, 6.921, 8.176], [-8.74, 3.122, 8.179], [-7.147, 3.366, 8.405], [-2.71, 2.829, 8.592], [-2.463, 5.534, 8.537], [-0.366, 6.321, 9.042], [-5.153, 2.339, 9.008], [-1.608, 0.215, 9.237], [-7.025, 7.272, 9.664], [-9.395, 2.911, 9.652], [-3.55, 7.168, 9.814], [-5.685, 6.387, 9.869], [-6.86, 0.904, 9.85], [-1.734, 2.018, 10.497], [-8.217, 6.623, 10.564], [-3.86, 1.212, 10.728], [-5.64, 3.342, 10.991], [-1.267, 5.8, 11.084], [-7.754, 2.462, 11.161], [-2.626, 3.597, 11.862], [-3.815, 6.001, 11.787], [-5.959, 5.301, 11.875], [-0.054, 1.314, 11.92], [-2.447, 5.184, 12.038], [-7.927, 4.281, 12.364], [-4.324, 2.215, 12.68], [-9.134, 6.102, 12.63], [-7.077, 6.98, 13.453], [-6.709, 1.709, 13.062], [-2.349, 1.12, 13.209], [-0.741, 1.265, 13.39], [-1.885, 5.572, 13.532], [-5.495, 4.231, 13.78], [-6.45, 0.394, 14.033], [-4.828, 0.31, 14.07], [-0.337, 7.774, 14.108], [-0.207, 2.507, 14.277], [-7.591, 3.339, 14.538], [-2.774, 7.365, 14.752], [-8.884, 5.084, 14.695], [-4.604, 4.213, 15.156], [-7.212, 0.851, 15.425], [-1.403, 4.135, 15.218], [-3.408, 3.191, 14.786], [-3.968, 5.631, 15.646], [-8.634, 6.963, 15.713], [-5.764, 3.663, 16.215], [-1.314, 6.214, 16.277], [-1.626, 7.304, 17.896], [-2.289, 9.555, 17.984], [-4.301, 8.401, 18.016], [-6.362, 7.289, 18.087], [-2.859, 11.815, 18.126], [-4.935, 10.684, 17.884], [-7.057, 9.477, 17.56], [-9.085, 8.42, 18.209], [-3.665, 14.044, 17.701], [-5.755, 12.951, 17.954], [-7.801, 11.794, 18.014], [-0.255, 10.674, 18.003], [-8.266, 14.099, 18.285], [-0.772, 12.994, 17.959], [-0.296, 6.725, 20.091], [-0.944, 8.995, 20.069], [-2.964, 7.842, 20.014], [-4.99, 6.707, 20.018], [-1.563, 11.253, 20.067], [-3.636, 10.114, 20.022], [-5.686, 8.986, 19.996], [-7.714, 7.846, 20.11], [-2.249, 13.524, 19.985], [-4.303, 12.385, 20.021], [-6.336, 11.225, 19.98], [-8.38, 10.11, 20.014], [-6.955, 13.491, 20.108], [-9.058, 12.378, 20.079], [-1.612, 7.278, 22.096], [-2.269, 9.547, 22.096], [-4.325, 8.413, 22.096], [-6.381, 7.278, 22.096], [-2.926, 11.816, 22.096], [-4.982, 10.681, 22.096], [-7.038, 9.547, 22.096], [-9.094, 8.413, 22.096], [-3.583, 14.084, 22.096], [-5.639, 12.95, 22.096], [-7.695, 11.816, 22.096], [-0.214, 10.681, 22.096], [-8.352, 14.084, 22.096], [-0.87, 12.95, 22.096], [-0.256, 6.711, 24.114], [-0.913, 8.98, 24.114], [-2.969, 7.846, 24.114], [-5.025, 6.711, 24.114], [-1.57, 11.248, 24.114], [-3.626, 10.114, 24.114], [-5.682, 8.98, 24.114], [-7.738, 7.846, 24.114], [-2.227, 13.517, 24.114], [-4.283, 12.383, 24.114], [-6.339, 11.248, 24.114], [-8.395, 10.114, 24.114], [-6.996, 13.517, 24.114], [-9.052, 12.383, 24.114]]}, "run_times": ["search of a film's placings with PET-MAD (120 atoms): 193 s on 16 vCPUs (AMD EPYC).", "r²SCAN+rVV10 relaxation of a slab (120 atoms): 1,474 s on 60 vCPUs (Intel Xeon).", "r²SCAN+rVV10 relaxation of a slab, 5 runs (56 to 64 atoms): 113 to 1,948 s each on 16 vCPUs (AMD EPYC, Intel Xeon).", "r²SCAN+rVV10 levels of a slab (120 atoms): 74 s on 60 vCPUs (AMD EPYC)."]}